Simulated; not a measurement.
{"formula": "La2IrPt3Sb4", "space_group": "P-4m2", "property": "optical response and colour of a metal", "method": {"name": "r²SCAN", "program": "dft", "known_error": "In our tests on 21 metals, its reflectance near 633 nm missed the measured one by 4 percentage points in the median, but by 19 to 28 in copper, TiN and AuAl₂, and in an earlier test by 38 in VN."}, "notes": ["The spectrum is that of independent particles, without local fields or spin–orbit coupling. The free electrons' damping isn't calculated, but taken as 0.1 eV. The transitions between bands are smeared by 0.1 eV, and their lifetimes, which would smooth peaks and dips, are left out.", "A reflectance is a flat surface's at normal incidence, and the colour is that of its mirror reflection in daylight. They and ε are means over polarisations. The film is free-standing and has that mean ε, and the sunlight is AM1.5G. The sphere is far smaller than the wavelength, and a value for a range is a mean over photon energy.", "r²SCAN misplaces the f levels of La, so the transitions from or to them are unreliable.", "The lowest plasmon is taken as the first energy at which ε₁ rises through zero with an ε₂ under 2, or under 5 if that zero is sharp. The strongest peak of energy loss can lie far higher. Over 8 eV ε₁ often grazes zero, so the plasmon can be many eV wide, and another zero could have counted. Its energy hasn't been tested against measurement."], "values": {"unscreened_plasma_energy_of_free_electrons_eV": 3.48, "least_unscreened_plasma_energy_over_polarisations_eV": 2.73, "polarisation_of_plasmon_and_onset": "across c", "lowest_plasmon_eV": 14.64, "interband_onset_eV": null, "reflectance_percent": {"450 nm": 45, "550 nm": 48, "633 nm": 49, "650 nm": 51}, "permittivity_at_633_nm": {"ε1": 1.2, "ε2": 16}, "interband_ε2": {"0.5 eV": 65, "0.75 eV": 47, "1 eV": 24, "1.25 eV": 18, "1.5 eV": 18, "2 eV": 15, "3 eV": 11, "5 eV": 8.7}, "colour_CIELAB": {"L*": 75, "a*": -2, "b*": 3, "C*": 3}, "sunlight_absorbed_by_an_opaque_piece_percent": 46, "daylight_through_a_10_nm_film_percent": 28, "width_of_hyperbolic_range_eV": 0.0, "absorption_of_a_small_sphere_in_water_um2_per_um3": {"400 to 700 nm": 17, "700 to 1350 nm": 6.7}, "mean_interband_ε2_from_800_to_2500_nm": 32}, "structure": {"cell": {"a": 4.673, "c": 10.44}, "sites": [["La", "2g", 0, 0.5, 0.2362], ["Ir", "1a", 0, 0, 0], ["Pt", "1b", 0.5, 0.5, 0], ["Pt", "2g", 0, 0.5, 0.6247], ["Sb", "1c", 0.5, 0.5, 0.5], ["Sb", "1d", 0, 0, 0.5], ["Sb", "2g", 0, 0.5, 0.8745]], "relaxed_in": "r²SCAN", "starting_structure": "a calculated one from the Alexandria database"}, "ground_state": {"method": "r²SCAN", "program": "dft", "energy_above_hull_meV_per_atom": 85, "magnetic_order": "none"}, "notes_on_the_results": {"notes": ["The free electrons' plasma energy is 3.48 eV (3.8 across c and 2.7 along c). The plasmon is given for light polarised across c, where the crystal conducts best. That polarisation's ε₁ first rises through zero at 1.30 eV, but with an ε₂ of 22 that is too damped to count as a plasmon. The lowest zero that is sharp, or has little loss, is the plasmon at 14.64 eV.", "For light polarised across c, the ε₂ of the transitions between bands is already over 1 at 0.3 eV, the lowest energy that is looked at, so no onset is given. A clear window, in which it stays under 1 just above the plasmon, is looked for only where the plasmon lies under 5 eV.", "At 633 nm, by axis, ε is −0.63 + 15i across c and 5.0 + 17i along c. Depending on the polarisation, it reflects 50% across c and 48% along c, a contrast of 2 points.", "The absorption of a small sphere of it in water has no strong, clear peak between 0.5 and 5 eV, but rises to 49 μm² per μm³ by 5 eV. The sphere's plasmon needs ε₁ near −3.5 and a small ε₂.", "From 2.43 eV to 2.82 eV, ε₁ is negative for one polarisation and positive for another, and that is the widest of several such stretches. But to count as hyperbolic it has to be larger in size than ε₂ in both, and no such range is 0.05 eV wide. Within that stretch it comes nearest at 2.64 eV, where ε is −0.23 + 14i across c and 1.1 + 13i along c."]}, "run_times": {"this_property": ["r²SCAN single point with independent-particle optics (10 atoms, 294 k-points, 147-point k-mesh for the optics, 187 bands, k·p interpolation between the k-points): 1.9 min on 4 vCPUs (AMD EPYC)."]}}